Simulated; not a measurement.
{"material": "Al₀.₇₅Ga₀.₂₅N/Al₀.₄₃₇₅Ga₀.₅₆₂₅N on AlN(0001)", "family": "junctions of wurtzite nitrides and oxides", "design": {"substrate": "AlN", "face": "0001", "first": "Al0.75Ga0.25N", "second": "Al0.4375Ga0.5625N"}, "junction": "Al₀.₇₅Ga₀.₂₅N/Al₀.₄₃₇₅Ga₀.₅₆₂₅N on AlN(0001)", "substrate": "AlN", "face": "0001", "method": "VASP. Each layer is strained to the substrate's lattice and relaxed in r²SCAN+rVV10. Its band edges are HSE06's, plus the shift that spin–orbit coupling gives the valence edge in r²SCAN. A superlattice of the two, relaxed in r²SCAN, lines them up. An alloy's conduction edge is the centre of its lowest unfolded valley.", "check_against_measurements": {"summary": "Against ten measured wurtzite junctions, all with GaN or ZnO as one side, changes in the barrier for holes were worse than predicting none. That comes from ScAlN on GaN, which missed a second-hand value (Jin et al., 2020, as quoted by Lonergan et al., 2026) by 0.79 eV. Our DFT code gives the same barrier within 0.01, and the cause is unchecked. Scandium was left out of these rules after that was seen. The other nine missed by 0.07 on average, where their measured barriers average only 0.11 and none is over 0.25, so they miss the bar too. Of four barriers for electrons, two came out at about half the measured value, and one at over twice it. Larger barriers are unchecked, and the gaps weren't scored.", "properties": {"barrier for electrons": {"bar": "missed, with only four measured junctions against the six needed, which were 0.18 eV off on barriers that average 0.33", "least_change_taken_as_resolved": "0.35 eV"}, "barrier for holes": {"bar": "missed, with an error in a change of 0.25 eV, or 0.09 without one junction with scandium, where predicting no change has 0.17 and the bar is half of that", "least_change_taken_as_resolved": "0.35 eV"}}, "failed": {"barrier for holes, counting one junction with scandium, which was then left out of the family": "an error in a change of 0.25 eV, against a bar of 0.09 and 0.17 for predicting no change"}}, "limits": "The atoms are at rest and the interfaces abrupt. Each layer is taken as coherent and uniform, whether or not it could be grown so. This method's gaps are mostly too small, by up to about 0.3 eV in cubic III–V compounds, 0.5 in cubic II–VI ones and 0.9 in ZnO, so it can close a narrow gap that is really open. On this polar face the layers' polarisation gives them fields. The barriers are the steps at the interfaces, without those. An alloy's small cell can split its top valence bands without any strain, which lifts its valence edge. The small cell also mixes the valleys, so the conduction edge can lie 0.3 eV above the cell's lowest level, and is then uncertain by about 0.1. The line-up is the mean over two cuts of the alloy's cell, of which the first is shown.", "definition": "A barrier is the step in energy that a carrier meets in passing from the first layer into the second, as the mean of the superlattice's two interfaces. For electrons it is the second layer's conduction edge less the first's, and for holes the first layer's valence edge less the second's.", "barriers_eV": {"HSE06": {"electrons": -0.436, "holes": -0.344}, "HSE06 with spin–orbit coupling": {"electrons": -0.436, "holes": -0.341}}, "alignment_as_calculated": "of type I, with both carriers in the second layer, though its smaller barrier is near enough to zero for the method's error to change the type", "fields_along_0001_in_the_superlattices_layers_MV_per_cm": [1.5, -2.1], "first_layer": {"material": "Al0.75Ga0.25N", "cell": "one special quasirandom structure of 32 atoms", "unstrained_a_by_Vegards_law_A": 3.122, "mean_strain_in_plane_percent": -0.64, "strain_along_growth_axis_percent": 0.47, "mean_tensile_stress_in_plane_GPa": -2.9, "mean_bond_lengths_A": {"Al–N": 1.885, "Ga–N": 1.936}, "band_gap_eV": {"HSE06": 5.045, "HSE06 with spin–orbit coupling": 5.042}, "HSE06_valleys_above_conduction_edge_eV": {"Γ": [0.0], "U": [1.04, 1.05, 1.03], "K": [1.27], "M": [1.9, 1.92, 1.9]}, "r2SCAN_splitting_of_top_two_valence_bands_by_strain_and_the_cells_low_symmetry_eV": 0.013, "structure_before_relaxing": {"cell_A": [[6.204, 0.0, 0.0], [-3.102, 5.373, 0.0], [0.0, 0.0, 10.085]], "symbols": ["Al", "N", "Al", "N", "Al", "N", "Ga", "N", "Al", "N", "Ga", "N", "Al", "N", "Al", "N", "Al", "N", "Al", "N", "Al", "N", "Ga", "N", "Al", "N", "Al", "N", "Ga", "N", "Al", "N"], "positions_A": [[-0.0, 1.791, 1.261], [-0.0, 1.791, 3.152], [1.551, 0.895, 3.782], [1.551, 0.895, 0.63], [-0.0, 1.791, 6.303], [-0.0, 1.791, 8.194], [1.551, 0.895, 8.824], [1.551, 0.895, 5.673], [-1.551, 4.477, 1.261], [-1.551, 4.477, 3.152], [-0.0, 3.582, 3.782], [-0.0, 3.582, 0.63], [-1.551, 4.477, 6.303], [-1.551, 4.477, 8.194], [-0.0, 3.582, 8.824], [-0.0, 3.582, 5.673], [3.102, 1.791, 1.261], [3.102, 1.791, 3.152], [4.653, 0.895, 3.782], [4.653, 0.895, 0.63], [3.102, 1.791, 6.303], [3.102, 1.791, 8.194], [4.653, 0.895, 8.824], [4.653, 0.895, 5.673], [1.551, 4.477, 1.261], [1.551, 4.477, 3.152], [3.102, 3.582, 3.782], [3.102, 3.582, 0.63], [1.551, 4.477, 6.303], [1.551, 4.477, 8.194], [3.102, 3.582, 8.824], [3.102, 3.582, 5.673]]}, "structure_after_relaxing": {"cell_A": [[6.204, 0.0, 0.0], [-3.102, 5.373, 0.0], [0.0, 0.0, 10.094]], "symbols": ["Al", "N", "Al", "N", "Al", "N", "Ga", "N", "Al", "N", "Ga", "N", "Al", "N", "Al", "N", "Al", "N", "Al", "N", "Al", "N", "Ga", "N", "Al", "N", "Al", "N", "Ga", "N", "Al", "N"], "positions_A": [[0.001, 1.794, 1.264], [0.003, 1.752, 3.15], [1.551, 0.893, 3.774], [1.554, 0.898, 0.689], [0.001, 1.785, 6.287], [-0.001, 1.828, 8.176], [1.553, 0.898, 8.829], [1.551, 0.891, 5.681], [-1.554, 4.474, 1.252], [-1.586, 4.497, 3.14], [-0.002, 3.583, 3.773], [-0.003, 3.579, 0.644], [-1.557, 4.478, 6.299], [-1.554, 4.439, 8.198], [-0.007, 3.58, 8.833], [-0.033, 3.565, 5.714], [3.1, 1.797, 1.276], [3.099, 1.792, 3.172], [4.653, 0.896, 3.762], [4.65, 0.9, 0.701], [3.102, 1.793, 6.272], [3.102, 1.832, 8.163], [4.65, 0.906, 8.843], [4.654, 0.93, 5.659], [1.553, 4.471, 1.249], [1.585, 4.493, 3.144], [3.104, 3.582, 3.765], [3.105, 3.576, 0.64], [1.559, 4.478, 6.307], [1.553, 4.441, 8.259], [3.108, 3.578, 8.835], [3.137, 3.566, 5.654]]}}, "second_layer": {"material": "Al0.4375Ga0.5625N", "cell": "one special quasirandom structure of 32 atoms", "unstrained_a_by_Vegards_law_A": 3.147, "mean_strain_in_plane_percent": -1.43, "strain_along_growth_axis_percent": 0.86, "mean_tensile_stress_in_plane_GPa": -6.8, "mean_bond_lengths_A": {"Al–N": 1.88, "Ga–N": 1.931}, "band_gap_eV": {"HSE06": 4.265, "HSE06 with spin–orbit coupling": 4.265}, "HSE06_valleys_above_conduction_edge_eV": {"Γ": [0.0], "U": [1.43, 1.43, 1.43], "K": [1.84], "M": [2.42, 2.45, 2.43]}, "r2SCAN_splitting_of_top_two_valence_bands_by_strain_and_the_cells_low_symmetry_eV": 0.019, "structure_before_relaxing": {"cell_A": [[6.204, 0.0, 0.0], [-3.102, 5.373, 0.0], [0.0, 0.0, 10.266]], "symbols": ["Al", "N", "Al", "N", "Ga", "N", "Ga", "N", "Al", "N", "Al", "N", "Ga", "N", "Ga", "N", "Ga", "N", "Ga", "N", "Al", "N", "Ga", "N", "Ga", "N", "Al", "N", "Ga", "N", "Al", "N"], "positions_A": [[-0.0, 1.791, 1.283], [-0.0, 1.791, 3.208], [1.551, 0.895, 3.85], [1.551, 0.895, 0.642], [-0.0, 1.791, 6.416], [-0.0, 1.791, 8.341], [1.551, 0.895, 8.983], [1.551, 0.895, 5.775], [-1.551, 4.477, 1.283], [-1.551, 4.477, 3.208], [-0.0, 3.582, 3.85], [-0.0, 3.582, 0.642], [-1.551, 4.477, 6.416], [-1.551, 4.477, 8.341], [-0.0, 3.582, 8.983], [-0.0, 3.582, 5.775], [3.102, 1.791, 1.283], [3.102, 1.791, 3.208], [4.653, 0.895, 3.85], [4.653, 0.895, 0.642], [3.102, 1.791, 6.416], [3.102, 1.791, 8.341], [4.653, 0.895, 8.983], [4.653, 0.895, 5.775], [1.551, 4.477, 1.283], [1.551, 4.477, 3.208], [3.102, 3.582, 3.85], [3.102, 3.582, 0.642], [1.551, 4.477, 6.416], [1.551, 4.477, 8.341], [3.102, 3.582, 8.983], [3.102, 3.582, 5.775]]}, "structure_after_relaxing": {"cell_A": [[6.204, 0.0, 0.0], [-3.102, 5.373, 0.0], [0.0, 0.0, 10.266]], "symbols": ["Al", "N", "Al", "N", "Ga", "N", "Ga", "N", "Al", "N", "Al", "N", "Ga", "N", "Ga", "N", "Ga", "N", "Ga", "N", "Al", "N", "Ga", "N", "Ga", "N", "Al", "N", "Ga", "N", "Al", "N"], "positions_A": [[0.005, 1.791, 1.303], [0.034, 1.807, 3.194], [1.549, 0.892, 3.833], [1.519, 0.875, 0.686], [0.009, 1.795, 6.4], [0.004, 1.795, 8.335], [1.555, 0.895, 8.999], [1.586, 0.912, 5.727], [-1.558, 4.476, 1.301], [-1.557, 4.477, 3.206], [-0.006, 3.58, 3.819], [-0.035, 3.564, 0.699], [-1.551, 4.477, 6.401], [-1.583, 4.459, 8.347], [-0.006, 3.583, 9.014], [-0.003, 3.583, 5.703], [3.1, 1.8, 1.299], [3.069, 1.814, 3.239], [4.655, 0.899, 3.855], [4.686, 0.917, 0.667], [3.093, 1.796, 6.402], [3.094, 1.831, 8.302], [4.646, 0.901, 8.983], [4.619, 0.913, 5.798], [1.562, 4.473, 1.297], [1.558, 4.439, 3.243], [3.109, 3.583, 3.849], [3.141, 3.601, 0.603], [1.551, 4.466, 6.41], [1.579, 4.454, 8.363], [3.105, 3.577, 8.979], [3.104, 3.543, 5.734]]}}, "superlattice_before_relaxing": {"cell_A": [[6.204, 0.0, 0.0], [-3.102, 5.373, 0.0], [0.0, 0.0, 30.539]], "symbols": ["Al", "N", "Al", "N", "Al", "N", "Ga", "N", "Al", "N", "Ga", "N", "Al", "N", "Al", "N", "Al", "N", "Al", "N", "Al", "N", "Ga", "N", "Al", "N", "Al", "N", "Ga", "N", "Al", "N", "Al", "N", "Al", "N", "Al", "N", "Ga", "N", "Al", "N", "Al", "N", "Al", "N", "Al", "N", "Al", "N", "Al", "N", "Ga", "N", "Ga", "N", "Al", "N", "Al", "N", "Ga", "N", "Ga", "N", "Ga", "N", "Ga", "N", "Al", "N", "Ga", "N", "Ga", "N", "Al", "N", "Ga", "N", "Al", "N", "Al", "N", "Al", "N", "Al", "N", "Al", "N", "Ga", "N", "Ga", "N", "Ga", "N", "Al", "N"], "positions_A": [[0.001, 1.794, 1.264], [0.003, 1.752, 3.15], [1.551, 0.893, 3.774], [1.554, 0.898, 0.689], [0.001, 1.785, 6.287], [-0.001, 1.828, 8.176], [1.553, 0.898, 8.829], [1.551, 0.891, 5.681], [-1.554, 4.474, 1.252], [-1.586, 4.497, 3.14], [-0.002, 3.583, 3.773], [-0.003, 3.579, 0.644], [-1.557, 4.478, 6.299], [-1.554, 4.439, 8.198], [-0.007, 3.58, 8.833], [-0.033, 3.565, 5.714], [3.1, 1.797, 1.276], [3.099, 1.792, 3.172], [4.653, 0.896, 3.762], [4.65, 0.9, 0.701], [3.102, 1.793, 6.272], [3.102, 1.832, 8.163], [4.65, 0.906, 8.843], [4.654, 0.93, 5.659], [1.553, 4.471, 1.249], [1.585, 4.493, 3.144], [3.104, 3.582, 3.765], [3.105, 3.576, 0.64], [1.559, 4.478, 6.307], [1.553, 4.441, 8.259], [3.108, 3.578, 8.835], [3.137, 3.566, 5.654], [0.001, 1.794, 11.358], [0.003, 1.752, 13.244], [1.551, 0.893, 13.867], [1.554, 0.898, 10.783], [-1.554, 4.474, 11.345], [-1.586, 4.497, 13.233], [-0.002, 3.583, 13.866], [-0.003, 3.579, 10.738], [3.1, 1.797, 11.369], [3.099, 1.792, 13.266], [4.653, 0.896, 13.856], [4.65, 0.9, 10.794], [1.553, 4.471, 11.342], [1.585, 4.493, 13.237], [3.104, 3.582, 13.859], [3.105, 3.576, 10.734], [0.005, 1.791, 16.444], [0.034, 1.807, 18.335], [1.549, 0.892, 18.974], [1.519, 0.875, 15.826], [0.009, 1.795, 21.541], [0.004, 1.795, 23.475], [1.555, 0.895, 24.139], [1.586, 0.912, 20.868], [-1.558, 4.476, 16.442], [-1.557, 4.477, 18.346], [-0.006, 3.58, 18.959], [-0.035, 3.564, 15.839], [-1.551, 4.477, 21.541], [-1.583, 4.459, 23.487], [-0.006, 3.583, 24.155], [-0.003, 3.583, 20.844], [3.1, 1.8, 16.439], [3.069, 1.814, 18.379], [4.655, 0.899, 18.996], [4.686, 0.917, 15.807], [3.093, 1.796, 21.542], [3.094, 1.831, 23.443], [4.646, 0.901, 24.123], [4.619, 0.913, 20.939], [1.562, 4.473, 16.437], [1.558, 4.439, 18.384], [3.109, 3.583, 18.989], [3.141, 3.601, 15.743], [1.551, 4.466, 21.551], [1.579, 4.454, 23.503], [3.105, 3.577, 24.12], [3.104, 3.543, 20.874], [0.005, 1.791, 26.71], [0.034, 1.807, 28.601], [1.549, 0.892, 29.24], [1.519, 0.875, 26.092], [-1.558, 4.476, 26.708], [-1.557, 4.477, 28.612], [-0.006, 3.58, 29.225], [-0.035, 3.564, 26.105], [3.1, 1.8, 26.705], [3.069, 1.814, 28.645], [4.655, 0.899, 29.262], [4.686, 0.917, 26.073], [1.562, 4.473, 26.703], [1.558, 4.439, 28.65], [3.109, 3.583, 29.255], [3.141, 3.601, 26.009]]}, "superlattice_after_relaxing": {"cell_A": [[6.204, 0.0, 0.0], [-3.102, 5.373, 0.0], [0.0, 0.0, 30.539]], "symbols": ["Al", "N", "Al", "N", "Al", "N", "Ga", "N", "Al", "N", "Ga", "N", "Al", "N", "Al", "N", "Al", "N", "Al", "N", "Al", "N", "Ga", "N", "Al", "N", "Al", "N", "Ga", "N", "Al", "N", "Al", "N", "Al", "N", "Al", "N", "Ga", "N", "Al", "N", "Al", "N", "Al", "N", "Al", "N", "Al", "N", "Al", "N", "Ga", "N", "Ga", "N", "Al", "N", "Al", "N", "Ga", "N", "Ga", "N", "Ga", "N", "Ga", "N", "Al", "N", "Ga", "N", "Ga", "N", "Al", "N", "Ga", "N", "Al", "N", "Al", "N", "Al", "N", "Al", "N", "Al", "N", "Ga", "N", "Ga", "N", "Ga", "N", "Al", "N"], "positions_A": [[0.008, 1.79, 1.241], [0.006, 1.751, 3.13], [1.552, 0.893, 3.763], [1.551, 0.895, 0.615], [0.001, 1.785, 6.282], [-0.001, 1.828, 8.172], [1.553, 0.898, 8.832], [1.551, 0.891, 5.671], [-1.553, 4.481, 1.229], [-1.585, 4.5, 3.119], [-0.004, 3.582, 3.761], [-0.002, 3.58, 0.625], [-1.557, 4.478, 6.295], [-1.555, 4.439, 8.196], [-0.007, 3.579, 8.835], [-0.034, 3.564, 5.704], [3.094, 1.792, 1.247], [3.097, 1.79, 3.148], [4.653, 0.897, 3.748], [4.653, 0.897, 0.685], [3.102, 1.793, 6.266], [3.102, 1.833, 8.159], [4.649, 0.906, 8.844], [4.654, 0.931, 5.646], [1.553, 4.471, 1.24], [1.584, 4.493, 3.132], [3.106, 3.581, 3.75], [3.104, 3.58, 0.628], [1.559, 4.477, 6.3], [1.553, 4.44, 8.255], [3.107, 3.577, 8.838], [3.138, 3.565, 5.642], [0.001, 1.795, 11.367], [0.002, 1.755, 13.253], [1.547, 0.891, 13.879], [1.553, 0.898, 10.788], [-1.553, 4.473, 11.353], [-1.584, 4.496, 13.241], [-0.005, 3.582, 13.894], [-0.003, 3.579, 10.74], [3.1, 1.796, 11.383], [3.099, 1.791, 13.282], [4.655, 0.895, 13.871], [4.649, 0.9, 10.799], [1.551, 4.471, 11.353], [1.582, 4.492, 13.249], [3.105, 3.584, 13.874], [3.104, 3.575, 10.739], [0.005, 1.784, 16.427], [0.034, 1.804, 18.328], [1.55, 0.893, 18.969], [1.516, 0.872, 15.78], [0.009, 1.795, 21.542], [0.004, 1.795, 23.485], [1.554, 0.895, 24.149], [1.586, 0.913, 20.87], [-1.557, 4.483, 16.436], [-1.556, 4.48, 18.346], [-0.006, 3.58, 18.953], [-0.035, 3.564, 15.847], [-1.552, 4.477, 21.539], [-1.584, 4.46, 23.495], [-0.007, 3.584, 24.159], [-0.002, 3.582, 20.845], [3.1, 1.792, 16.417], [3.069, 1.811, 18.369], [4.655, 0.901, 18.994], [4.689, 0.915, 15.765], [3.092, 1.797, 21.544], [3.094, 1.831, 23.453], [4.646, 0.901, 24.132], [4.619, 0.914, 20.944], [1.561, 4.48, 16.435], [1.557, 4.442, 18.386], [3.11, 3.582, 18.979], [3.14, 3.605, 15.76], [1.552, 4.466, 21.55], [1.58, 4.454, 23.512], [3.105, 3.577, 24.128], [3.104, 3.542, 20.873], [0.005, 1.794, 26.723], [0.036, 1.811, 28.619], [1.547, 0.892, 29.257], [1.519, 0.875, 26.111], [-1.556, 4.475, 26.722], [-1.554, 4.475, 28.635], [-0.005, 3.579, 29.26], [-0.036, 3.564, 26.117], [3.101, 1.801, 26.722], [3.069, 1.814, 28.671], [4.659, 0.899, 29.277], [4.687, 0.917, 26.091], [1.56, 4.471, 26.718], [1.555, 4.437, 28.672], [3.109, 3.585, 29.276], [3.142, 3.601, 26.026]]}, "run_times": ["r²SCAN+rVV10 relaxation of a strained layer in VASP, 2 runs (32 atoms): 926 to 1,383 s each on 16 vCPUs (AMD EPYC, Intel Xeon).", "r²SCAN and HSE06 levels of a strained layer in VASP, 2 runs (32 atoms): 957 to 2,197 s each on 16 vCPUs (AMD EPYC, Intel Xeon).", "r²SCAN levels of a strained layer, without and with spin–orbit coupling, in VASP, 2 runs (32 atoms): 460 to 943 s each on 16 vCPUs (Intel Xeon).", "r²SCAN relaxation of the superlattice in VASP, 2 runs (96 atoms): 665 to 1,295 s each on 60 vCPUs (AMD EPYC, Intel Xeon)."]}